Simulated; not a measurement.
{"material": "A free film of hexagonal (P-3m1) La2O3 with (01-11) faces, 6 layers of cations thick, in a 2×1 cell, at its crystal's own lattice, with 1 × (O replaced by 2 F) on each face of the cell", "series": ["A free film of hexagonal (P-3m1) La2O3 with (01-11) faces, 6 layers of cations thick, in a 2×1 cell, at its crystal's own lattice, with both faces ended alike. What changes is the ending.", "A free film of hexagonal (P-3m1) La2O3 with (01-11) faces, 6 layers of cations thick, in a 2×1 cell, at its crystal's own lattice, with n × (O replaced by 2 F) on each face of the cell. What changes is the number n."], "method": "Plane-wave PAW DFT in VASP 6.6.1, with static nuclei and a 600 eV cutoff, on a neutral periodic film of La24O34F4 with 14 Å of vacuum and a dipole correction. It was cut from the crystal's r²SCAN+rVV10 structure (indexed on a cell of 3.927, 3.927 and 6.079 Å at 90.0°, 90.0° and 120.0°), with a face of 7.855 × 7.237 Å at 74.3°. Energies are on a 1×2 k-mesh that is shifted off Γ. Levels are on a 2×2 one with Γ, which can miss a band's edge, and so are HSE06's energies, as differences from r²SCAN+rVV10's. One-shot HSE06 is HSE06's energy and levels on r²SCAN+rVV10's orbitals, without self-consistency. There is no vibrational energy, substrate or electrode. The learned potential PET-MAD, with an electrostatic term of ours, relaxed 429 arrangements of a face on 1 cut of the crystal, with the inside held, and then 46 whole films. With its steps, r²SCAN+rVV10 relaxed 3 structures, and this is the lowest that keeps the phase. The others ended +0.05 and +0.10 eV from it. No larger cell was searched, and no other phase unless the film fell into it. Its cations were cut only as they can be in the face's smallest cell. Every atom was free, with no symmetry. The other functionals' values are single points on that structure and on its crystal's. By our own marks, a film keeps its phase if at most a twentieth of its middle layers' bonds break, as few are new, and as vectors they lie within 0.35 Å of the crystal's on average. A bond that moves by over 1.2 Å counts as broken.", "known_errors": ["We have no measured energy for this sort of ending.", "The crystals' ionisation energies in HSE06, one-shot or self-consistent, against 9 from photoemission on oxides and GaN: 7% off on average (our mark is 10%), and 3 are too large in size; the changes between them are 71% off (mark 50%), and 24 of 27 go the right way. This missed our marks.", "A search with twice the effort, from another seed, found a lower form, by over 0.02 J/m², in 3 of 34 films with an ending or moved ions that keep their phase. The largest gain was 0.09 J/m², or 8% of their mean surface energy.", "The records give the forms so found, but a film with no such start may have missed as much.", "In PBEsol, Quantum ESPRESSO's energies for each area differ from VASP's by 1.1% on average, in 82 of our bare films.", "On average over the 28 of our bare La2O3 films that had both, one-shot HSE06 differs from self-consistent HSE06 by 0.1% in the energy for each area, +0.13 eV (+2.4%) in the ionisation energy and +0.15 eV (+3.5%) in the gap."], "thickness_at_the_crystal's_density_nm": 1.78, "r²SCAN+rVV10_phase": "Of the 96 bonds that its middle has as cut, it has broken 0, and it has made 0 new. As vectors they lie 0.10 Å from the crystal's. The coordination there is 5.9. So it keeps its phase.", "energies": {"about": "The film's energy over that of its crystal and the gases, for the area of its two faces, so it's their mean. The cell takes up 4 HF and gives off 2 H2O, as free molecules at 0 K.", "surface_energy_J_per_m2": {"r²SCAN+rVV10": -0.019, "r²SCAN": -0.192, "PBEsol": -0.149, "LDA": -0.075, "one-shot HSE06": -0.249}, "the_compound's_usual_phase": "hexagonal (P-3m1)", "the_film's_energy_over_that_phase's_crystal_and_the_gases_meV_per_cation": {"r²SCAN+rVV10": -5.3, "r²SCAN": -54.6, "PBEsol": -42.5, "LDA": -21.3, "one-shot HSE06": -70.9}, "coverage": "1.83 × (O replaced by 2 F) per nm²", "energy_of_the_change_from_the_bare_film_eV": {"for": "each (O replaced by 2 F)", "r²SCAN+rVV10": -3.248, "r²SCAN": -3.222, "PBEsol": -2.97, "LDA": -3.176, "one-shot HSE06": -3.152, "methods_agree_on_the_sign": "yes"}}, "r²SCAN+rVV10_stress": {"about": "The film's stress beyond its crystal's, as the mean of its two faces. It's positive where a face would shrink, and x is along the cell's first axis.", "surface_stress_N_per_m": {"xx": 1.04, "yy": 0.72, "xy": -0.22}}, "levels_eV": {"the_top's_vacuum_over_the_bottom's": {"r²SCAN+rVV10": 0.0, "r²SCAN": 0.0, "PBEsol": 0.0, "LDA": 0.0}, "about_the_edges": "Against the vacuum beside each face. The film's own edges are its last filled and first empty levels, wherever in the film they lie. The crystal's edges are those of the bulk, placed by the mean potential at the middle layers' cations, so they leave out surface states and confinement.", "the_film's_own_edges": {"r²SCAN+rVV10": {"top": {"ionisation_energy": 5.89, "electron_affinity": 1.63}, "bottom": {"ionisation_energy": 5.89, "electron_affinity": 1.63}, "gap": 4.26}, "one-shot HSE06": {"top": {"ionisation_energy": 6.6, "electron_affinity": 1.11}, "bottom": {"ionisation_energy": 6.6, "electron_affinity": 1.11}, "gap": 5.49}}, "the_crystal's_edges": {"r²SCAN+rVV10": {"top": {"ionisation_energy": 5.94, "electron_affinity": 1.69}, "bottom": {"ionisation_energy": 5.94, "electron_affinity": 1.69}, "gap": 4.25}, "one-shot HSE06": {"top": {"ionisation_energy": 6.66, "electron_affinity": 1.16}, "bottom": {"ionisation_energy": 6.66, "electron_affinity": 1.16}, "gap": 5.5}}, "change_in_the_crystal's_ionisation_energy_from_the_bare_film_as_the_faces'_mean": {"r²SCAN+rVV10": 0.68, "one-shot HSE06": 0.69, "methods_agree_on_the_sign": "yes"}}, "r²SCAN+rVV10_structure": {"about": "Coordinations are Hoppe's effective ones, with their weighted bond lengths. An anion's charge is Bader's, with its hydrogens'. A face's anions are those down to 1.2 Å under its outer layer of cations.", "space_group_within_0.05_A": "P-1", "its_cut_leaves_two_like_faces": true, "the_crystal": {"coordination": 6.0, "bond_A": 2.45, "bader_charge_e": 2.08, "anions": ["4 O on 4 cations at 2.38 Å, -1.36 e", "2 O on 6 cations at 2.71 Å, -1.43 e"]}, "layers_of_cations_from_the_top": {"coordination": [5.5, 6.0, 5.9, 5.9, 6.0, 5.5], "bond_A": [2.407, 2.445, 2.447, 2.447, 2.445, 2.407], "bader_charge_e": [2.12, 2.08, 2.08, 2.08, 2.08, 2.12]}, "spacings_between_them_A": [2.945, 3.019, 2.953, 3.018, 2.945], "their_changes_from_the_crystal's_percent": [-0.8, 1.7, -0.5, 1.7, -0.8], "each_face's_anions_and_any_foreign_ones_inside": {"top": ["1 F on 2 cations at 2.38 Å, -0.81 e", "1 F on 3 cations at 2.54 Å, -0.84 e", "2 O on 3 cations at 2.38 Å, -1.37 e", "3 O on 4 cations at 2.44 Å, -1.37 e"], "bottom": ["1 F on 2 cations at 2.38 Å, -0.81 e", "1 F on 3 cations at 2.54 Å, -0.84 e", "2 O on 3 cations at 2.38 Å, -1.37 e", "3 O on 4 cations at 2.44 Å, -1.37 e"]}, "cell_A": [[7.855, 0.0, 0.0], [1.964, 6.965, 0.0], [0.0, 0.0, 32.0]], "fractional_positions": {"F": "0.3562 0.5712 0.7814; 0.9943 0.0437 0.7652; 0.2435 0.0089 0.2348; 0.8815 0.4813 0.2186", "O": "0.4930 0.0390 0.7595; 0.6279 0.6258 0.7234; 0.0548 0.6158 0.7229; 0.2009 0.1853 0.7069; 0.7066 0.1896 0.7048; 0.2987 0.8158 0.6717; 0.7908 0.8325 0.6648; 0.9074 0.3855 0.6458; 0.4019 0.3800 0.6447; 0.0127 0.9697 0.6098; 0.5043 0.9647 0.6093; 0.6104 0.5622 0.5763; 0.1077 0.5680 0.5762; 0.7140 0.1422 0.5445; 0.2139 0.1485 0.5431; 0.3224 0.7124 0.5181; 0.8221 0.7118 0.5181; 0.4154 0.3408 0.4819; 0.9151 0.3402 0.4819; 0.0236 0.9041 0.4569; 0.5235 0.9105 0.4555; 0.1298 0.4846 0.4238; 0.6272 0.4904 0.4237; 0.7333 0.0879 0.3907; 0.2249 0.0828 0.3902; 0.8358 0.6726 0.3553; 0.3303 0.6669 0.3542; 0.4468 0.2200 0.3352; 0.9390 0.2367 0.3283; 0.5311 0.8630 0.2952; 0.0369 0.8673 0.2931; 0.1829 0.4367 0.2771; 0.6098 0.4267 0.2766; 0.7448 0.0135 0.2405", "La": "0.3014 0.8671 0.7436; 0.7774 0.8775 0.7370; 0.4137 0.3403 0.7272; 0.9121 0.3603 0.7222; 0.0864 0.6580 0.6483; 0.5865 0.6557 0.6478; 0.2213 0.1234 0.6345; 0.7168 0.1275 0.6311; 0.3966 0.4065 0.5538; 0.9007 0.4068 0.5537; 0.0308 0.8781 0.5386; 0.5312 0.8761 0.5385; 0.7063 0.1765 0.4615; 0.2067 0.1745 0.4614; 0.3368 0.6458 0.4463; 0.8410 0.6461 0.4462; 0.5208 0.9250 0.3689; 0.0164 0.9291 0.3655; 0.6511 0.3968 0.3521; 0.1512 0.3946 0.3517; 0.3256 0.6922 0.2778; 0.8240 0.7122 0.2728; 0.4604 0.1750 0.2630; 0.9364 0.1854 0.2564"}}, "run_times": ["a crystal's r²SCAN+rVV10 relaxation in VASP, with steps from PET-MAD (5 atoms): 461 s on 8 vCPUs (AMD EPYC).", "a search of the faces with the learned potential PET-MAD, 5 runs (30 to 62 atoms): 106 to 285 s each on 16 vCPUs (AMD EPYC).", "a film's r²SCAN+rVV10 relaxation in VASP, with steps from PET-MAD, 4 runs (30 to 62 atoms): 1,493 to 2,396 s each on 16 vCPUs (AMD EPYC).", "relaxations with the learned potential PET-MAD (62 atoms): 31 s on 8 vCPUs (Intel Xeon).", "a film's single points in VASP, in r²SCAN+rVV10, r²SCAN, PBEsol and the LDA, with Bader's charges by critic2, 2 runs (30 to 62 atoms): 619 to 2,170 s each on 16 vCPUs (AMD EPYC, Intel Xeon).", "a film's one-shot HSE06 single point in VASP, after one in r²SCAN+rVV10 (62 atoms): 1,479 s on 32 vCPUs (AMD EPYC).", "a crystal's single points in VASP, in r²SCAN+rVV10, r²SCAN, PBEsol and the LDA, with Bader's charges by critic2, 3 runs (5 to 10 atoms): 144 to 205 s each on 8 vCPUs (AMD EPYC, Intel Xeon).", "a crystal's one-shot HSE06 single point in VASP, after one in r²SCAN+rVV10, 3 runs (5 to 10 atoms): 117 to 277 s each on 8 vCPUs (AMD EPYC).", "a film's one-shot HSE06 single point in VASP, after one in r²SCAN+rVV10 (30 atoms): 943 s on 16 vCPUs (AMD EPYC).", "a film's HSE06 single point in VASP, after one in r²SCAN+rVV10 (30 atoms): 4,496 s on 32 vCPUs (AMD EPYC).", "a crystal's HSE06 single point in VASP, after one in r²SCAN+rVV10 (5 atoms): 1,237 s on 16 vCPUs (AMD EPYC).", "a molecule's r²SCAN+rVV10 relaxation in VASP, and its single points in the other functionals, 2 runs (2 to 3 atoms): 457 to 496 s each on 16 vCPUs (AMD EPYC)."]}